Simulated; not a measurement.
{"formula": "AlW2MoO8", "space_group": "P2/c", "property": "band gap and magnetic moments under pressure", "method": {"name": "r²SCAN+U (U = 3 eV on W and 2.7 eV on Mo), from cells of slightly less and more volume with the shape and atoms relaxed, at 0 K", "program": "dft", "known_error": "In our tests of r²SCAN on nine mostly stiff crystals without moments, the gap's dE/d ln V was on average 1.0 eV from the measured one and its dE/dP 7 meV per GPa, though a soft crystal's error per GPa can be many times that, and those tests say nothing of a magnet's slopes."}, "notes": ["The slopes leave out spin–orbit coupling, which can change them.", "The remaining notes are on the crystal's structure and ground state.", "The gap in r²SCAN+U may be too narrow, but a U on Mo or W can also open a gap in a crystal that is really a metal.", "The magnetic orders were compared without spin–orbit coupling, which is strong on W, and can change which is lowest.", "r²SCAN+U can choose the wrong magnetic order, or give one to a crystal that really has none."], "caution": "Some of these results are doubtful; see the notes after them.", "structure": {"cell": {"a": 5.115, "b": 5.579, "c": 10.339, "beta": 118.26}, "sites": [["Al", "2e", 0, 0.166, 0.25], ["W", "4g", 0.2576, 0.3404, 0.0026], ["Mo", "2f", 0.5, 0.8625, 0.25], ["O", "4g", 0.1916, 0.3867, 0.6066], ["O", "4g", 0.1984, 0.1351, 0.1392], ["O", "4g", 0.2546, 0.1167, 0.8688], ["O", "4g", 0.3023, 0.3773, 0.3807]], "relaxed_in": "r²SCAN+U (U = 3 eV on W and 2.7 eV on Mo)", "starting_structure": "a calculated one from the Alexandria database"}, "values": {"gap_slope_with_pressure_meV_per_GPa": -5.9, "gap_slope_with_log_volume_eV": 1.26, "least_direct_gap_slope_with_log_volume_eV": 0.45, "log_moment_slope_with_log_volume": 0.43, "hydrostatic_bulk_modulus_GPa": 215}, "ground_state": {"method": "r²SCAN+U", "program": "dft", "energy_above_hull_meV_per_atom": 66, "band_gap_eV": 1.8, "band_gap_with_spin_orbit_eV": 1.78, "magnetic_order": "antiferromagnetic"}, "notes_on_the_results": {"notes": ["With 2% less and more volume (steps of 0.02 in ln V), and the shape and atoms relaxed, in the same magnetic order, the pressure changes by +4.49 and −4.10 GPa, which is a bulk modulus of 215 GPa. Each 1% of volume changes a by 0.22%, b by 0.31% and c by 0.36%, and the angles too.", "The r²SCAN+U gap changes by −25 meV when squeezed and by +26 meV when stretched, so dE/d ln V is 1.26 eV and dE/dP is −5.9 meV per GPa.", "The least direct gap changes by −8 meV when squeezed and by +10 meV when stretched, so its dE/d ln V is 0.45 eV and its dE/dP is −2.1 meV per GPa.", "The integral of the spin density's size, which is 0.39 μB per atom, changes by −0.87% when squeezed and by +0.84% when stretched, so d ln m/d ln V is 0.43.", "A slope of under 1 eV in the volume is within the method's error, so even its sign is unsure.", "The remaining notes are on the crystal's structure and ground state.", "A U works against bonds between atoms of Mo or W, and favours moments in their place. In this crystal, atoms of Mo or W have moments, and their polyhedra share edges or faces. Not all such neighbours really bond. But if these do, their moments, their couplings and the gap may be false, and a form with shorter bonds may be more stable. An oxide may also seem much more stable than it is: of 36 with such moments, the U lowered the energy above the hull in 28, and by over 100 meV per atom in 11."]}, "run_times": {"this_property": ["r²SCAN+U relaxation in a fixed cell, 7 runs (48 atoms, 84 k-points, spin-polarised): from 62 s (4 steps) to 2.5 min (7 steps) on 16 vCPUs, summing to 13 min.", "r²SCAN+U single point with band energies, 3 runs (48 atoms, 84 k-points, bands at 29 k-points, spin-polarised): 41 to 51 s each on 16 vCPUs (AMD EPYC), summing to 2.3 min.", "Together these used 4.0 vCPU-hours."]}}